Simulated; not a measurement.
{"formula": "RhAl4", "space_group": "C2/c", "property": "electric field gradients and quadrupole couplings", "method": {"name": "r²SCAN", "program": "dft", "known_error": "In our tests on 74 crystals, 83 quadrupole couplings of various elements lay typically 10% from the measured ones, and within 25% four times in five, though small ones can be far off."}, "notes": ["The gradients are for atoms at rest. Vzz is the tensor's principal value of largest size. A coupling is the size of eQVzz/h, for the isotope's tabulated quadrupole moment Q (Stone, IAEA, INDC(NDS)-0833, 2021). A site's number counts its element's sites in the structure's order."], "caution": "Some of these results are doubtful; see the notes after them.", "structure": {"cell": {"a": 12.453, "b": 11.983, "c": 8.808, "beta": 133.32}, "sites": [["Rh", "4e", 0, 0.2303, 0.25], ["Rh", "8f", 0.2055, 0.4232, 0.1103], ["Al", "4c", 0.25, 0.25, 0], ["Al", "4e", 0, 0.6256, 0.25], ["Al", "8f", 0.0233, 0.1836, 0.5936], ["Al", "8f", 0.034, 0.4031, 0.4497], ["Al", "8f", 0.0886, 0.0516, 0.218], ["Al", "8f", 0.231, 0.0362, 0.0999], ["Al", "8f", 0.2368, 0.2777, 0.3419]], "relaxed_in": "r²SCAN", "starting_structure": "a calculated one from the Alexandria database"}, "values": {"sites": {"Rh1": {"Vzz_1e21_V_per_m2": 3.57, "asymmetry": 0.56}, "Rh2": {"Vzz_1e21_V_per_m2": -4.07, "asymmetry": 0.57}, "Al1": {"Vzz_1e21_V_per_m2": -4.13, "asymmetry": 0.28, "Vzz_axis": "towards a neighbouring Rh", "isotope": "27Al", "quadrupole_coupling_size_MHz": 14.6, "highest_NQR_line_MHz": 4.33}, "Al2": {"Vzz_1e21_V_per_m2": -3.94, "asymmetry": 0.16, "Vzz_axis": "at 14° to its shortest bond (to Rh)", "isotope": "27Al", "quadrupole_coupling_size_MHz": 14.0, "highest_NQR_line_MHz": 4.17}, "Al3": {"Vzz_1e21_V_per_m2": -1.69, "asymmetry": 0.74, "Vzz_axis": "at 22° to its shortest bond (to Al)", "isotope": "27Al", "quadrupole_coupling_size_MHz": 5.98, "highest_NQR_line_MHz": 1.65}, "Al4": {"Vzz_1e21_V_per_m2": 3.06, "asymmetry": 0.69, "Vzz_axis": "at 86° to its shortest bond (to Rh)", "isotope": "27Al", "quadrupole_coupling_size_MHz": 10.9, "highest_NQR_line_MHz": 3.02}, "Al5": {"Vzz_1e21_V_per_m2": -3.89, "asymmetry": 0.63, "Vzz_axis": "at 12° to its shortest bond (to Rh)", "isotope": "27Al", "quadrupole_coupling_size_MHz": 13.8, "highest_NQR_line_MHz": 3.88}, "Al6": {"Vzz_1e21_V_per_m2": -4.0, "asymmetry": 0.3, "Vzz_axis": "at 22° to its shortest bond (to Rh)", "isotope": "27Al", "quadrupole_coupling_size_MHz": 14.2, "highest_NQR_line_MHz": 4.18}, "Al7": {"Vzz_1e21_V_per_m2": 4.53, "asymmetry": 0.51, "Vzz_axis": "at 83° to its shortest bond (to Rh)", "isotope": "27Al", "quadrupole_coupling_size_MHz": 16.1, "highest_NQR_line_MHz": 4.61}}}, "ground_state": {"method": "r²SCAN", "program": "dft", "energy_above_hull_meV_per_atom": 68, "magnetic_order": "none"}, "notes_on_the_results": {"notes": ["By Löwdin's projections, Al1's p orbital along the axis of Vzz holds 0.82 electrons, and the two across it 0.65 each on average; Al6's p orbital along the axis of Vzz holds 0.81 electrons, and the two across it 0.65 each on average; Al7's p orbital along the axis of Vzz holds 0.53 electrons, and the two across it 0.76 each on average. These counts move charge from anions to cations, so they compare only between sites with like neighbours, and to about 0.03 electron. In our tests such counts followed large changes of a gradient, but not always those of about 10%.", "At Rh1 and Rh2, a coarser mesh of k-points may change the gradient by up to a quarter, or by 0.04 × 10²¹ V/m² where it is small."]}, "run_times": {"this_property": ["r²SCAN single point with electric field gradients, 2 runs (30 atoms): 22 s (5×5×5 k-mesh) and 28 s (6×6×6 k-mesh) on 16 vCPUs (Intel Xeon).", "r²SCAN single point (30 atoms, 192 k-points): 39 s on 16 vCPUs (Intel Xeon).", "Together these used 24 vCPU-minutes."]}}